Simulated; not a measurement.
{"formula": "Zn3MnFe8O16", "space_group": "P-4m2", "property": "magnetic ground state among collinear orders", "method": {"name": "r²SCAN+U (U = 1.7 eV on Mn and 2.5 eV on Fe)", "program": "dft", "known_error": "On oxides and halides with a U in our tests, it told rightly whether a magnet has a net moment or is an antiferromagnet in 158 of 184, missed measured ordered moments by 0.3 μB on average, and gave an order to 10 of 11 that really have none. Its competing phases and elements may have used any of our builds. Put on one zero, their energies agreed within 0.13 meV per atom in nine of ten, but about one magnetic run in fifty ended in another state."}, "notes": ["The moments are spins alone, and a site's is that within a sphere whose radius is about 0.4 of its atom's shortest bond.", "A label such as Fe1 counts that element's sites, in the structure's order.", "In our tests on oxides, the gap in r²SCAN with a U missed measured ones by 0.5 eV on average, and was about as often too wide as too narrow."], "caution": "Some of these results are doubtful; see the notes after them.", "structure": {"cell": {"a": 5.987, "c": 8.477}, "sites": [["Zn", "1a", 0, 0, 0], ["Zn", "2g", 0, 0.5, 0.249], ["Mn", "1c", 0.5, 0.5, 0.5], ["Fe", "4j", 0.2494, 0, 0.3736], ["Fe", "4k", 0.249, 0.5, 0.8758], ["O", "4j", 0.2313, 0, 0.6148], ["O", "4j", 0.2692, 0, 0.1339], ["O", "4k", 0.2273, 0.5, 0.6373], ["O", "4k", 0.2705, 0.5, 0.1147]], "relaxed_in": "r²SCAN+U (U = 1.7 eV on Mn and 2.5 eV on Fe)", "starting_structure": "a calculated one from the Materials Project"}, "values": {"magnetic_order": "antiferromagnetic", "kind_of_order_is_decided_in_this_method": true, "net_moment_μB_per_formula_unit": 0.0, "site_moments_μB": {"Mn": [3.92, -3.92], "Fe1": [4.0, -4.0], "Fe2": [4.01, -4.01], "O1": [0.29, -0.29], "O2": [0.29, -0.29], "O3": [0.26, -0.26], "O4": [0.1, -0.1]}, "list_of_orders": [{"order": "the ground state's order (spins opposed in none of the Fe1–Fe1 pairs at 2.98 Å, 2/3 of the Fe2–Fe2 pairs at 2.98 Å, none of the Fe1–Fe2 pairs at 3.00 Å, none of the Fe2–Fe2 pairs at 3.02 Å and all of the Fe1–Mn pairs at 3.53 Å)", "energy_meV_per_magnetic_atom": -58}, {"order": "Fe opposed to Mn (spins opposed in none of the Fe1–Fe1 pairs at 2.98 Å, none of the Fe2–Fe2 pairs at 2.98 Å, none of the Fe1–Fe2 pairs at 3.00 Å, none of the Fe2–Fe2 pairs at 3.02 Å and all of the Fe1–Mn pairs at 3.53 Å)", "energy_meV_per_magnetic_atom": -56}, {"order": "spins opposed in none of the Fe1–Fe1 pairs at 2.98 Å, half of the Fe2–Fe2 pairs at 2.98 Å, 1/4 of the Fe1–Fe2 pairs at 3.00 Å, half of the Fe2–Fe2 pairs at 3.02 Å and all of the Fe1–Mn pairs at 3.53 Å", "energy_meV_per_magnetic_atom": -51}, {"order": "spins opposed in all of the Fe1–Fe1 pairs at 2.98 Å, none of the Fe2–Fe2 pairs at 2.98 Å, half of the Fe1–Fe2 pairs at 3.00 Å, none of the Fe2–Fe2 pairs at 3.02 Å and half of the Fe1–Mn pairs at 3.53 Å", "energy_meV_per_magnetic_atom": -40}, {"order": "parallel spins", "energy_meV_per_magnetic_atom": 0}]}, "ground_state": {"method": "r²SCAN+U", "program": "dft", "energy_above_hull_meV_per_atom": 0}, "notes_on_the_results": {"notes": ["By their coarse meshes of k-points, the list's energies can be several meV off.", "Spins are opposed in half of the Fe2–Fe2 pairs at 2.99 Å and in none of the Fe1–Fe1 pairs at 3.00 Å.", "This is the lowest state found from 68 collinear starts. The list's distances and energies, per Mn or Fe atom, are from rougher runs with fewer k-points, on the structure relaxed from parallel spins. With the two compared states relaxed and with the full k-points, this state lies 64 meV per Mn or Fe atom below parallel spins. The list leaves out further states, from −47 up."]}}